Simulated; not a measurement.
{"formula": "Er2Re3Si5", "space_group": "P4/mnc", "property": "relaxed structure and formation energy", "method": {"name": "r²SCAN", "program": "our DFT code", "known_error": "On compounds of trivalent lanthanides with 4f in the core in our tests, it missed measured volumes by 1.5% and five formation enthalpies by 0.1 eV per atom on average. Its competing phases and elements may have used any of our builds. Put on one zero, their energies agreed within 0.13 meV per atom in nine of ten, but about one magnetic run in fifty ended in another state."}, "notes": ["A learned potential took the relaxation's first steps, and DFT finished it. No distortion of lower symmetry was looked for, except any that an order of spins or orbitals brings, so the crystal may be unstable against one.", "The values with spin–orbit coupling rest on a further run, with no atom moved. All the others leave it out. In our tests on six compounds, our DFT code and VASP differed by 0.01 eV per atom on average in the coupling's effect on the formation energy. The coupling's change in the states at the Fermi level is from a coarse mesh of k-points, which in our tests left it up to 0.06 per eV per atom off.", "The hull is built from a list of measured and predicted phases of these elements, in the same method. Most of those were relaxed by a learned potential and then loosely by DFT, which in a few left the potential's cell as it was.", "The states at the Fermi level are averaged over about 0.1 eV.", "A label such as Re1 counts that element's sites, in the structure's order.", "The formation energy is relative to hcp Er (taken without spin, though weak 5d moments would lower that metal by about 20 meV per atom in r²SCAN with 4f frozen), hcp Re and diamond Si.", "Our list of phases has no other structure of this formula, so none was compared.", "Er is calculated as trivalent, with its 4f electrons held in the core, so their moment and levels are left out. Its PAW file is pslibrary's, regenerated with an added f projector that was set by agreement with VASP.", "Holding 4f in the core leaves false steps in formation energy from one lanthanide to the next. The energy above the hull mostly cancels these steps. A frozen 4f shell overstates the lanthanides' contraction.", "Its values with spin–orbit coupling are our DFT code's without it, plus the changes that VASP finds in r²SCAN, since our DFT code can't add it with our PAW files that hold 4f electrons in the core."], "structure": {"cell": {"a": 10.926, "c": 5.46}, "sites": [["Er", "8h", 0.0783, 0.2376, 0], ["Re", "4d", 0, 0.5, 0.25], ["Re", "8h", 0.353, 0.6242, 0], ["Si", "4e", 0, 0, 0.2427], ["Si", "8g", 0.1723, 0.6723, 0.25], ["Si", "8h", 0.1863, 0.4728, 0]], "relaxed_in": "r²SCAN", "before_relaxation": {"source": "a calculated one from the Materials Project", "space_group": "P4/mnc", "cell": {"a": 10.925, "c": 5.467}, "sites": [["Er", "8h", 0.0783, 0.2375, 0], ["Re", "4d", 0, 0.5, 0.25], ["Re", "8h", 0.3525, 0.6245, 0], ["Si", "4e", 0, 0, 0.2436], ["Si", "8g", 0.1721, 0.6721, 0.25], ["Si", "8h", 0.1862, 0.4726, 0]]}}, "values": {"formation_energy_eV_per_atom": -0.63, "energy_above_hull_meV_per_atom": 0, "band_gap_eV": 0.0, "states_at_fermi_level_per_eV_per_atom": 0.36, "unenhanced_sommerfeld_coefficient_mJ_per_K2_per_mol_of_atoms": 0.86, "density_g_per_cm3": 10.53, "volume_Å3_per_atom": 16.29, "magnetic_order_without_4f_moments": "none", "formation_energy_with_spin_orbit_eV_per_atom": -0.617, "band_gap_with_spin_orbit_eV": 0.0, "states_at_fermi_level_with_spin_orbit_per_eV_per_atom": 0.36, "dimensions_of_bonding": 3, "is_polar": false, "nearest_neighbours_Å": {"Re–Si": 2.45, "Er–Si": 2.83}, "neighbours": {"Er": "9 Si at 2.83 to 3.21 Å and 5 Re (2 at 3.09, 2 at 3.29 and 1 at 3.49 Å)", "Re1": "6 Si (4 at 2.47 and 2 at 2.66 Å), 2 Re at 2.73 Å and 4 Er at 3.29 Å", "Re2": "6 Si (1 at 2.45, 3 at 2.46 and 2 at 2.53 Å), 2 Re at 2.97 Å and 3 Er (2 at 3.09 and 1 at 3.49 Å)", "Si1": "4 Re at 2.53 Å, 2 Si at 2.65 and 2.81 Å and 4 Er at 3.04 Å", "Si2": "3 Re (2 at 2.46 and 1 at 2.66 Å), 4 Si (2 at 2.58 and 2 at 2.73 Å) and 4 Er (2 at 3.13 and 2 at 3.21 Å)", "Si3": "4 Re (1 at 2.45, 1 at 2.46 and 2 at 2.47 Å), 2 Si at 2.58 Å and 3 Er (1 at 2.83 and 2 at 2.91 Å)"}, "shortest_distances_of_other_pairs_Å": {"Er–Er": 3.87}, "lowest_mixture_of_other_formulas": [{"formula": "Er2Re3Si4", "space_group": "P2_1", "share_of_atoms": 0.623, "formation_energy_eV_per_atom": -0.637, "structure_is_by_analogy": true}, {"formula": "Re4Si7", "space_group": "Cm", "share_of_atoms": 0.254, "formation_energy_eV_per_atom": -0.421, "structure_is_from": "the Materials Project"}, {"formula": "ErSi", "space_group": "Pnma", "share_of_atoms": 0.123, "formation_energy_eV_per_atom": -0.902, "structure_is_from": "the Materials Project"}], "energy_above_that_mixture_meV_per_atom": -16}, "notes_on_the_results": {"notes": ["The relaxed crystal is itself among the listed phases, one from the Materials Project, and the Materials Project or the COD lists a sample in its space group.", "No lower state came from starting with parallel or opposed spins."]}, "run_times": {"relaxation_and_ground_state": ["The learned potential PET-OMat, first guess at the structure, which DFT may not use (40 atoms): 11 s on 4 vCPUs (AMD EPYC).", "Our DFT code, r²SCAN single point, 11 runs: from 10 s (40 atoms, 24 k-points, spin-polarised) to 75 s (80 atoms, 36 k-points, spin-polarised, light settings) on 16 vCPUs, summing to 7.5 min.", "Our DFT code, r²SCAN relaxation (40 atoms, 72 k-points, 6 steps): 14 s on 16 vCPUs (AMD EPYC).", "Our DFT code, r²SCAN single point with band energies (40 atoms, 72 k-points, bands at 66 k-points): 20 s on 16 vCPUs (AMD EPYC)."]}}